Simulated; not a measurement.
{"formula": "LaGaTe2", "space_group": "P2_1/m", "property": "Bader charges", "method": {"name": "r²SCAN+rVV10, with Bader's analysis of the density", "program": "our DFT code", "known_error": "In our tests on over 100 crystals, our DFT code's and VASP's mean charges of an element differed by 0.01 e in the median, and by about 0.3 e at most, in perchlorates, where our DFT code's match a calculation with all the electrons."}, "notes": ["Sites are numbered by element in the order of the structure's list, and are given only where an element's atoms differ by 0.05 e or more.", "A Bader charge is not an oxidation state: in a salt it's usually smaller, and in an alloy it also counts how the atoms share the space.", "Our own script averages the atoms' charges, and gives any maximum of the density on a bond between two like atoms of a non-metal or metalloid to those atoms.", "The values leave out spin–orbit coupling.", "The remaining notes are on the crystal's structure and ground state.", "The gap in r²SCAN+rVV10 is typically 20 to 30% too narrow, by our tests."], "values": {"mean_charges_e": {"La": 1.65, "Ga": 0.28, "Te": -0.97}, "charges_of_unlike_sites_e": {"Te1": -1.03, "Te2": -0.9}, "mean_basin_volumes_Å3": {"La": 22.6, "Ga": 20.2, "Te": 37.3}}, "structure": {"cell": {"a": 6.293, "b": 4.503, "c": 8.839, "beta": 110.32}, "sites": [["La", "2e", 0.1359, 0.25, 0.2919], ["Ga", "2e", 0.2663, 0.25, 0.8125], ["Te", "2e", 0.7043, 0.25, 0.4207], ["Te", "2e", 0.7241, 0.25, 0.9306]], "relaxed_in": "r²SCAN+rVV10", "starting_structure": "a calculated one from the Alexandria database"}, "ground_state": {"method": "r²SCAN+rVV10", "program": "our DFT code", "energy_above_hull_meV_per_atom": 23, "magnetic_order": "none"}, "run_times": {"this_property": ["Our DFT code, r²SCAN+rVV10 single point with Bader charges (8 atoms, 160 k-points): 67 s on 4 vCPUs (Intel Xeon)."]}}